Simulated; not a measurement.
{"formula": "VRh3", "space_group": "Pm-3m", "property": "surface energy and work function", "of": {"face": "(1 0 0)", "terminations": ["VRh, with 2 Rh at 1.89 Å beneath it as cut", "2 Rh, with VRh at 1.89 Å beneath it as cut"]}, "method": {"name": "r²SCAN on a slab", "program": "dft", "known_error": "In our r²SCAN tests, work functions were 0.2 eV too low on average and up to 0.7 (37 faces of 16 crystals), and five elements' mean surface energies within 21% of measurement; compounds' are untested."}, "notes": ["The surface stress is rough: in our test on one face of a metal, it went from 0.8 to 1.9 N/m with the mesh and the thickness.", "The cut breaks 28.1 Rh–Rh (2.67 Å) and 28.1 V–Rh (2.67 Å) bonds per nm², for the two new faces together.", "The slab's two sides differ, so its energy and stress are their means, and any pair of numbers is in the order of the terminations.", "The slab is bare and stoichiometric. A learned potential (PET-OMat) chose its cut and starting positions, from which r²SCAN relaxed it, with its middle held. A reconstruction may have been missed, and no other thickness was tried.", "The remaining notes are on the crystal's structure and ground state.", "A real form can lie above another if it is made at high pressure or temperature. DFT can also misrank two forms, as r²SCAN puts rutile above anatase, and hcp Co above bcc."], "caution": "The crystal's structure or ground state is in some doubt; see the notes after the results.", "structure": {"cell": {"a": 3.774}, "sites": [["V", "1a", 0, 0, 0], ["Rh", "3c", 0, 0.5, 0.5]], "relaxed_in": "r²SCAN", "starting_structure": "a measured one from the Crystallography Open Database", "slab": {"atoms": 16, "thickness_A": 15.1, "surface_cell": {"a": 3.77, "b": 3.77, "gamma": 90.0}}}, "values": {"mean_surface_energy_J_per_m2": 2.83, "work_function_eV": [4.9, 4.59], "mean_tensile_surface_stress_averaged_over_directions_N_per_m": 2.0, "outer_atoms_move_out_from_slab_middle_A": [{"V": -0.17, "Rh": 0.04}, {"Rh": -0.1}]}, "ground_state": {"method": "r²SCAN", "program": "dft", "energy_above_hull_meV_per_atom": 9, "magnetic_order": "none"}, "notes_on_the_results": {"notes": ["The remaining notes are on the crystal's structure and ground state.", "The crystal lies 9 meV per atom above another structure of this formula, one from the Materials Project in space group P6_3/mmc."]}, "run_times": {"this_property": ["The learned potential PET-OMat, first guess at the structure, which DFT may not use (4 atoms): 8 s on 4 vCPUs (Intel Xeon).", "The learned potential PET-OMat, screening and relaxations of candidate slabs, 3 runs (at most 112 atoms): from 23 s (1 face) to 84 s (8 faces) on 16 vCPUs, summing to 2.3 min.", "r²SCAN relaxation in a fixed cell, 4 runs (cell with vacuum): from 92 s (28 atoms, 49 k-points, 4 steps) to 3.7 min (48 atoms, 35 k-points, 5 steps) on 16 vCPUs (AMD EPYC), summing to 9.4 min.", "r²SCAN single point, 3 runs (cell with vacuum): from 15 s (28 atoms, 121 k-points) to 2.7 min (48 atoms, 88 k-points) on 16 vCPUs (AMD EPYC), summing to 3.6 min.", "r²SCAN single point, 5 runs: from 18 s (4 atoms, 4,050 k-points) to 92 s (8 atoms, 2,200 k-points) on 4 vCPUs (AMD EPYC), summing to 4.2 min.", "Together these used 4.4 vCPU-hours.", "These runs were for 4 cuts of its faces together."]}}